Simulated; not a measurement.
{"formula": "TmRh3C", "space_group": "Pm-3m", "property": "surface energy and work function", "of": {"face": "(1 1 0)", "termination": "half a plane of Rh, with TmRhC at 1.46 Å beneath it as cut"}, "method": {"name": "r²SCAN on a slab", "program": "our DFT code", "known_error": "In our r²SCAN tests, work functions were 0.2 eV too low on average and up to 0.7 (37 faces of 16 crystals), and five elements' mean surface energies within 21% of measurement; compounds' are untested."}, "notes": ["The surface stress is rough: in our test on one face of a metal, it went from 0.8 to 1.9 N/m with the mesh and the thickness.", "The cut leaves half of one plane on each side, and a face that ends in a whole plane can have very different values.", "The cut breaks 25.0 Rh–Rh (2.91 Å), 25.0 Tm–Rh (2.91 Å) and 8.3 Rh–C (2.06 Å) bonds per nm², for the two new faces together.", "The slab is bare and stoichiometric. A learned potential (PET-OMat) chose its cut and starting positions, from which r²SCAN relaxed it. A reconstruction may have been missed, and no other thickness was tried.", "The remaining notes are on the crystal's structure and ground state.", "Tm is calculated as trivalent, with its 4f electrons held in the core, so their moment and levels are left out. Its PAW file is pslibrary's, regenerated with an added f projector that was set by agreement with VASP."], "values": {"surface_energy_J_per_m2": 2.09, "work_function_eV": 3.85, "tensile_surface_stress_averaged_over_directions_N_per_m": 2.1, "outer_atoms_move_out_from_slab_middle_A": {"Rh": -0.21}}, "structure": {"cell": {"a": 4.122}, "sites": [["Tm", "1a", 0, 0, 0], ["Rh", "3c", 0, 0.5, 0.5], ["C", "1b", 0.5, 0.5, 0.5]], "relaxed_in": "r²SCAN", "starting_structure": "a calculated one from the Materials Project", "slab": {"atoms": 50, "thickness_A": 14.6, "surface_cell": {"a": 5.83, "b": 8.24, "gamma": 90.0}}}, "ground_state": {"method": "r²SCAN", "program": "our DFT code", "energy_above_hull_meV_per_atom": 30, "magnetic_order_without_4f_moments": "none"}, "notes_on_the_results": {"notes": ["Another cut of this face gives 2.31 J/m², as the mean of its two sides."]}, "run_times": {"this_property": ["The learned potential PET-OMat, first guess at the structure, which DFT may not use (5 atoms): 8 s on 4 vCPUs (AMD EPYC).", "The learned potential PET-OMat, screening and relaxations of candidate slabs, 3 runs (at most 112 atoms): from 29 s (1 face) to 2.7 min (7 faces) on 16 vCPUs (AMD EPYC), summing to 3.8 min.", "Our DFT code, r²SCAN relaxation in a fixed cell, 5 runs (cell with vacuum): from 24 s (20 atoms, 81 k-points, 5 steps) to 81 s (60 atoms, 28 k-points, 6 steps) on 16 vCPUs (AMD EPYC), summing to 4.0 min.", "Our DFT code, r²SCAN single point, 7 runs: from 23 s (10 atoms, 1,610 k-points) to 1.8 min (60 atoms, 60 k-points, cell with vacuum) on 16 vCPUs (AMD EPYC), summing to 5.3 min.", "Our DFT code, r²SCAN single point, 3 runs (5 atoms): from 29 s (3,136 k-points) to 47 s (3,220 k-points) on 4 vCPUs (AMD EPYC), summing to 1.9 min.", "Together these used 3.7 vCPU-hours.", "These runs were for 5 cuts of its faces together."]}}